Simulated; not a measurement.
{"formula": "Mg4CdSe5", "space_group": "P3m1", "property": "piezoelectric response", "method": {"name": "r²SCAN+rVV10, from the Berry phases and stresses of strained cells, the Born charges and the vibrations at Γ, at 0 K, with the response to a field in r²SCAN", "program": "dft", "known_error": "In our tests of r²SCAN on three crystals like wurtzite, d₃₃ was 2 to 20% from the measured one, and a soft crystal's coefficients, or those whose electrons' and atoms' parts largely cancel, can be much further off."}, "notes": ["The coefficients are the independent ones of one domain, in Voigt's notation, with x along a and y in the plane of a and b. e is for a held strain, and d for a free crystal. Both change sign in the inverted crystal.", "The remaining notes are on the crystal's structure and ground state.", "The gap in r²SCAN+rVV10 is typically 20 to 30% too narrow, by our tests."], "caution": "Some of these results are doubtful; see the notes after them.", "values": {"largest_longitudinal_e_C_per_m2": 0.45, "largest_longitudinal_d_pC_per_N": 10.5, "largest_shear_d_pC_per_N": 14.5, "size_of_hydrostatic_d_pC_per_N": 0.5, "largest_longitudinal_g_mV_m_per_N": 144, "largest_thickness_coupling_k2_percent": 3.8, "largest_shear_thickness_coupling_k2_percent": 6.0, "largest_clamped_film_e31f_C_per_m2": 0.42, "largest_harvesting_figure_GPa": 2.5, "e_C_per_m2": {"e15": 0.15, "e22": -0.01, "e31": 0.2, "e33": -0.45}, "d_pC_per_N": {"d15": 10.7, "d22": -0.3, "d31": 5.0, "d33": -10.5}, "elastic_constants_GPa": {"C11": 74.4, "C12": 43.5, "C13": 36.9, "C33": 78.2, "C44": 14.5, "C14": -0.1}}, "structure": {"cell": {"a": 4.232, "c": 34.205}, "sites": [["Mg", "1a", 0, 0, 0], ["Mg", "1a", 0, 0, 0.1974], ["Mg", "1a", 0, 0, 0.395], ["Mg", "1a", 0, 0, 0.5926], ["Mg", "1a", 0, 0, 0.7964], ["Mg", "1b", "1/3", "2/3", 0.0986], ["Mg", "1b", "1/3", "2/3", 0.2962], ["Mg", "1b", "1/3", "2/3", 0.4938], ["Cd", "1b", "1/3", "2/3", 0.6932], ["Cd", "1b", "1/3", "2/3", 0.8968], ["Se", "1a", 0, 0, 0.1222], ["Se", "1a", 0, 0, 0.3198], ["Se", "1a", 0, 0, 0.5174], ["Se", "1a", 0, 0, 0.7212], ["Se", "1a", 0, 0, 0.9248], ["Se", "1b", "1/3", "2/3", 0.0234], ["Se", "1b", "1/3", "2/3", 0.221], ["Se", "1b", "1/3", "2/3", 0.4186], ["Se", "1b", "1/3", "2/3", 0.6158], ["Se", "1b", "1/3", "2/3", 0.8194]], "relaxed_in": "r²SCAN+rVV10", "starting_structure": "a calculated one from the Alexandria database"}, "ground_state": {"method": "r²SCAN+rVV10", "program": "dft", "energy_above_hull_meV_per_atom": 17, "magnetic_order": "none"}, "notes_on_the_results": {"notes": ["The longitudinal e is largest in size along c, at −0.45 C/m². Of that, +0.46 comes from the electrons with the atoms held, and −0.91 from the atoms' shifts, to which the vibration at 273 cm⁻¹ (80% Mg and 19% Se, by kinetic energy) gives −0.63.", "A plate's most nearly longitudinal thickness vibration has a coupling k² of up to 3.8%, with the plate's normal along c. Along it, the static permittivity with the cell held is 7.5, and the stiffness against stretching is 78 GPa. A shear thickness vibration's k² is up to 6.0%, with the normal along (x, y, z) = (0.00, −0.54, 0.84). Its motion is along (x, y, z) = (0.00, 0.88, 0.48), with an e of 0.28 C/m² in size and a stiffness at zero field of 18.6 GPa. The static permittivity along that normal is 7.3.", "In a film that its substrate holds in the plane, the transverse coefficient e₃₁,f, which is the charge on its faces for a stretch in the plane, is up to 0.42 C/m² in size, with the film's normal along c. With that normal, e₃₁,f is +0.42 C/m² for any stretch in the plane. Of the +0.42, −0.46 comes from the electrons with the atoms held, and +0.88 from the atoms' shifts, to which the vibration at 273 cm⁻¹ (80% Mg and 19% Se, by kinetic energy) gives +0.59. The harvesting figure e₃₁,f²/ε is up to 2.5 GPa, with the normal along c, where the film's relative permittivity is 7.8.", "In size, the largest longitudinal d is 10.5 pC/N, along c. The largest voltage coefficient g of a plate with electrodes on its faces, which is d over the free crystal's permittivity, both along its normal, is 144 mV m/N, along c. The largest shear coefficient of any cut is 14.5 pC/N in size, with the field along (x, y, z) = (0.00, −0.52, 0.85), and the shear in a plane that contains the field. The hydrostatic coefficient, which is the polarisation that an equal pressure on all sides gives, is 0.5 pC/N in size. For a field along the polar axis, in whichever sense gives the larger result, the least of the three principal strain coefficients is −5.0 pC/N.", "The lowest vibration at Γ, at 18 cm⁻¹, is too near zero to tell whether the crystal would distort."]}, "run_times": {"this_property": ["r²SCAN+rVV10 finite-difference Γ-point phonons with their ground state (20 atoms, 49 k-points): 8.6 min on 16 vCPUs (AMD EPYC).", "r²SCAN DFPT permittivity and Born charges with their ground state (20 atoms, 49 k-points, further k-points of its own for the field's response): 2.6 min on 16 vCPUs (AMD EPYC).", "r²SCAN+rVV10 single point with Berry-phase polarisation, 5 runs (20 atoms, 36 k-points): 2.1 to 6.0 min each on 4 vCPUs (Intel Xeon), summing to 16 min.", "Together these used 4.1 vCPU-hours."]}}